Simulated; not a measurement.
{"material": "amorphous SiO₂/largely crystalline HfO₂ with an oxide layer of 50% Tm and 50% Zr", "family": "dipole layers between amorphous silica and largely crystalline hafnia", "design": {"dopant": "Tm", "codopant": "Zr", "share": 50}, "added_cations_1e14_per_cm2": {"Tm": 3.63, "Zr": 3.63}, "method": "Learned potentials made this structure. NEP89 quenched the two films, and PET-MAD relaxed them, and then, with every mass set to 25 u, melted the middle of the stack at 5000 K, held it at 3200 K for 4.5 ps, cooled it to 1400 K in 9 ps and then to 100 K, and relaxed it. r²SCAN in our DFT code at 500 eV (PAW, Γ point, dipole correction) then relaxed it for up to 12 steps, towards 0.12 eV/Å. Atoms tagged 0 stayed where the potentials put them, and those tagged 2 moved as one body. The undoped stacks' and crystalline oxides' values were calculated beforehand in our DFT code, with the same PAW files. A threshold shift is the vacuum step of a blank, which is the same stack with a layer of HfO₂, less this stack's. The learned potential is poor for open 4f shells, so it melted Lu in place of Tm, and only the DFT relaxation tells the two apart. There Tm is trivalent, with its 4f electrons held in the core, so their levels are left out of the gap.", "check_against_measurements": "This method missed its check: for six elements, differences between mean shifts were 0.32 V off, where 0.25 was allowed and predicting no change gives 0.44. That supports a large change's direction, and not its size. The other quantities are unchecked. No measured shift was compared for Tm. No measured shift was compared for Zr.", "limits": "There is no silicon channel, gate metal or fixed charge, and the layer was put at the interface by hand. The potentials have no explicit long-range electrostatics. PET-MAD's energies favour large dipoles more than r²SCAN's do, so it probably exaggerates differences between layers. The slab's free faces can set its gap. The melt's height is fixed by an assumed volume for each oxide, which the added thickness mostly repeats.", "note": "This is one small glass. Its step scatters from glass to glass by 0.6 to 1.2 V, depending on the layer, so only the mean of many is a prediction. A state's shares are as our DFT code divides it among the atoms, and another division would give other shares.", "caution": "Some of these results are doubtful; see the notes after them.", "zero_of_the_shifts": "The blank only adds HfO₂ to HfO₂, which should shift nothing, yet its vacuum step lies 0.26 ± 0.05 V from that of the stack with no layer, for an unknown cause. So the zero of these shifts is unsure by about that much, and those from the blank were mostly more negative than the measured ones. This layer's mean shift is negative from the blank and positive from the stack with no layer, so the calculation doesn't show which way it moves a threshold.", "threshold_shift_of_all_cells_V": {"mean": -0.135, "standard_error": 0.071, "cells": 128, "mean_from_the_stack_with_no_layer": 0.13}, "r2SCAN": {"vacuum_step_hafnia_less_silica_eV": -1.275, "slab_gap_eV": 4.303, "highest_filled_state_shares": {"O": 0.95, "Si": 0.0, "Hf": 0.02, "Tm": 0.0, "Zr": 0.02}, "lowest_empty_state_shares": {"O": 0.43, "Si": 0.0, "Hf": 0.33, "Tm": 0.02, "Zr": 0.22}, "threshold_shift_V": 0.541, "largest_force_left_eV_per_angstrom": 0.426, "dopants": {"Tm": {"effective_coordination_number": 5.02, "oxygen_bond_angstrom": 2.193, "share_of_its_oxygens_on_Si": 0.27, "share_of_its_oxygens_on_Hf": 0.64}, "Zr": {"effective_coordination_number": 4.97, "oxygen_bond_angstrom": 2.057, "share_of_its_oxygens_on_Si": 0.2, "share_of_its_oxygens_on_Hf": 0.7}}, "Si_O_Si_bridges": 44, "oxygens_on_one_Si": 8, "O_O_bonds": 0}, "structure_from_the_learned_potentials": {"cell_angstrom": [10.5, 10.5, 29.0], "elements": "O O Si O O O O O O O Si O O O Si Si O O Si Si O O Si Si O O Si O Si Si O Si Si Si Si Si O Si Si O Si O Si O O O O O Si O O O O O O Si O O O O O O O Si O O Si O O O O O O Hf Hf Hf O O O Hf O O O O O Hf O O O Hf Hf Hf O O O Hf O O O O O Hf O O O O O O O Hf O O O O Hf O Hf O O Hf Hf O O O Hf O O O O O Hf O Hf Hf Hf Hf O Hf O O O Hf O Hf O O Tm O Zr O Zr O Tm Zr O O O O Tm O O O Tm Zr O O", "tags": "1010001011010010111101101000001110001111111110101111000010000010000101112211222121112211111212222121121221212212111112122111222222211112111222211111111111111111111111", "positions_angstrom": [[8.904, 8.962, 9.957], [10.096, 2.97, 6.02], [10.317, 9.494, 10.654], [10.276, 7.886, 8.144], [8.275, 9.634, 7.5], [0.673, 5.413, 7.262], [8.063, 4.257, 10.432], [6.567, 9.819, 5.355], [0.956, 6.345, 9.739], [3.857, 2.228, 11.181], [7.968, 6.648, 6.369], [2.433, 0.551, 13.917], [10.433, 0.871, 7.565], [6.603, 4.826, 8.361], [7.765, 6.757, 11.899], [10.237, 1.318, 6.01], [0.706, 2.288, 15.524], [8.542, 2.182, 12.746], [8.723, 1.18, 11.536], [0.317, 6.747, 11.187], [8.426, 7.992, 5.514], [4.503, 3.676, 13.214], [4.187, 3.753, 11.597], [3.906, 7.888, 7.919], [2.946, 9.237, 12.006], [9.047, 0.356, 5.386], [1.273, 0.52, 8.396], [5.052, 3.951, 6.54], [8.095, 9.594, 5.887], [8.754, 8.41, 8.452], [4.192, 8.95, 14.317], [4.036, 9.266, 10.78], [3.522, 1.643, 9.723], [2.573, 0.771, 5.856], [4.541, 2.48, 6.991], [5.128, 10.182, 6.021], [3.949, 0.112, 9.885], [1.391, 4.354, 11.909], [6.772, 9.658, 12.298], [9.232, 6.501, 11.306], [6.702, 4.992, 9.986], [5.437, 9.144, 11.589], [2.843, 9.482, 13.654], [5.466, 4.308, 10.792], [1.011, 5.881, 12.346], [2.347, 10.496, 7.292], [7.041, 3.362, 15.203], [4.578, 6.407, 7.771], [9.41, 3.472, 10.005], [0.211, 3.87, 10.881], [6.782, 6.514, 10.607], [9.076, 1.904, 10.145], [7.896, 7.128, 7.938], [5.435, 1.147, 6.702], [3.135, 2.264, 6.194], [9.962, 4.317, 6.983], [6.87, 10.28, 13.815], [4.354, 2.448, 8.597], [2.32, 7.533, 7.681], [6.473, 6.124, 6.012], [8.878, 5.3, 6.259], [1.109, 0.936, 5.175], [3.999, 8.196, 9.543], [0.96, 6.769, 8.156], [9.624, 3.639, 8.429], [4.681, 8.892, 6.906], [5.628, 5.337, 7.163], [1.967, 1.736, 9.23], [3.78, 10.468, 5.096], [0.514, 8.31, 11.468], [9.606, 0.013, 14.674], [0.873, 9.946, 9.52], [5.71, 5.659, 21.893], [6.965, 2.157, 23.474], [3.467, 3.734, 18.429], [5.975, 2.071, 19.777], [8.434, 5.661, 22.079], [5.711, 2.158, 21.892], [5.673, 0.408, 23.849], [3.137, 7.603, 18.773], [5.672, 7.414, 23.849], [7.376, 2.257, 18.221], [7.358, 5.766, 13.088], [2.201, 9.446, 19.144], [0.418, 3.91, 23.841], [9.55, 7.41, 22.367], [7.772, 0.163, 16.372], [9.725, 7.378, 20.248], [0.619, 7.475, 18.045], [3.46, 0.375, 18.344], [8.161, 9.11, 15.086], [6.967, 9.156, 23.474], [1.978, 6.831, 20.118], [3.186, 2.16, 22.088], [5.714, 9.154, 21.891], [9.548, 3.909, 22.366], [0.419, 0.409, 23.841], [6.954, 7.402, 19.513], [8.435, 9.158, 22.08], [4.491, 3.814, 20.226], [4.613, 0.403, 20.236], [4.298, 7.412, 22.379], [7.122, 0.297, 19.68], [8.115, 7.408, 23.897], [2.86, 3.91, 23.901], [4.576, 7.481, 20.275], [5.672, 3.912, 23.849], [1.499, 4.241, 18.781], [8.113, 3.91, 23.893], [1.71, 9.158, 23.474], [9.81, 3.96, 20.245], [0.418, 7.409, 23.841], [4.717, 9.109, 18.172], [2.768, 0.519, 16.547], [5.822, 5.675, 19.712], [7.007, 3.924, 20.171], [0.517, 2.282, 19.764], [0.461, 5.654, 21.885], [4.703, 2.11, 18.176], [1.712, 5.657, 23.473], [6.967, 5.66, 23.474], [0.832, 5.468, 15.605], [2.319, 1.904, 19.148], [7.682, 8.282, 12.59], [9.548, 0.41, 22.368], [3.183, 9.162, 22.088], [2.859, 0.41, 23.903], [3.184, 5.661, 22.087], [0.458, 2.157, 21.886], [8.114, 0.408, 23.896], [4.299, 0.41, 22.38], [10.024, 0.522, 20.062], [8.313, 3.939, 18.654], [0.174, 9.055, 19.397], [5.988, 9.119, 19.814], [4.3, 3.912, 22.377], [9.714, 5.282, 17.916], [1.0, 7.35, 16.001], [1.581, 3.406, 13.154], [0.46, 9.155, 21.886], [8.431, 2.159, 22.08], [1.712, 2.159, 23.473], [2.858, 7.41, 23.902], [0.385, 5.832, 19.689], [2.77, 3.621, 16.509], [8.783, 9.091, 18.57], [2.788, 2.564, 14.514], [4.201, 5.669, 18.424], [0.9, 0.254, 15.625], [2.897, 7.495, 16.761], [8.634, 0.559, 18.113], [1.568, 8.811, 14.588], [8.32, 7.163, 17.72], [0.747, 3.895, 16.753], [7.375, 0.281, 11.321], [6.952, 8.045, 16.279], [9.539, 7.845, 15.819], [7.044, 5.355, 18.046], [7.972, 1.612, 14.618], [9.916, 2.513, 18.036], [2.858, 4.568, 11.187], [0.14, 10.368, 17.475], [4.842, 7.835, 15.903], [6.088, 4.69, 14.184], [9.949, 0.117, 11.729], [5.133, 5.909, 15.244]]}, "structure_after_r2SCAN": {"cell_angstrom": [10.5, 10.5, 29.0], "elements": "O O Si O O O O O O O Si O O O Si Si O O Si Si O O Si Si O O Si O Si Si O Si Si Si Si Si O Si Si O Si O Si O O O O O Si O O O O O O Si O O O O O O O Si O O Si O O O O O O Hf Hf Hf O O O Hf O O O O O Hf O O O Hf Hf Hf O O O Hf O O O O O Hf O O O O O O O Hf O O O O Hf O Hf O O Hf Hf O O O Hf O O O O O Hf O Hf Hf Hf Hf O Hf O O O Hf O Hf O O Tm O Zr O Zr O Tm Zr O O O O Tm O O O Tm Zr O O", "tags": "1010001011010010111101101000001110001111111110101111000010000010000101112211222121112211111212222121121221212212111112122111222222211112111222211111111111111111111111", "positions_angstrom": [[8.889, 8.932, 9.96], [10.096, 2.97, 6.02], [10.297, 9.489, 10.643], [10.276, 7.886, 8.144], [8.275, 9.634, 7.5], [0.673, 5.413, 7.262], [8.112, 4.266, 10.43], [6.567, 9.819, 5.355], [0.946, 6.344, 9.744], [3.862, 2.158, 11.166], [7.968, 6.648, 6.369], [2.252, 0.339, 13.601], [10.433, 0.871, 7.565], [6.603, 4.826, 8.361], [7.743, 6.735, 11.88], [10.237, 1.318, 6.01], [0.128, 1.997, 15.163], [8.42, 2.182, 12.641], [8.654, 1.185, 11.43], [0.316, 6.731, 11.2], [8.426, 7.992, 5.514], [4.658, 3.436, 13.217], [4.273, 3.652, 11.625], [3.906, 7.888, 7.919], [2.879, 9.014, 11.823], [9.047, 0.356, 5.386], [1.273, 0.52, 8.396], [5.052, 3.951, 6.54], [8.095, 9.594, 5.887], [8.754, 8.41, 8.452], [4.067, 8.806, 14.156], [4.002, 9.234, 10.687], [3.504, 1.626, 9.693], [2.573, 0.771, 5.856], [4.541, 2.48, 6.991], [5.128, 10.182, 6.021], [3.872, 0.074, 9.795], [1.45, 4.319, 11.932], [6.728, 9.716, 12.146], [9.236, 6.47, 11.37], [6.729, 4.95, 9.98], [5.381, 9.189, 11.503], [2.713, 9.275, 13.443], [5.531, 4.22, 10.801], [1.061, 5.861, 12.332], [2.347, 10.496, 7.292], [7.517, 3.405, 15.347], [4.578, 6.407, 7.771], [9.457, 3.477, 10.004], [0.27, 3.847, 10.884], [6.781, 6.477, 10.588], [9.099, 1.916, 10.081], [7.896, 7.128, 7.938], [5.435, 1.147, 6.702], [3.135, 2.264, 6.194], [9.962, 4.317, 6.983], [6.802, 10.354, 13.625], [4.354, 2.448, 8.597], [2.32, 7.533, 7.681], [6.473, 6.124, 6.012], [8.878, 5.3, 6.259], [1.109, 0.936, 5.175], [4.043, 8.145, 9.509], [0.96, 6.769, 8.156], [9.624, 3.639, 8.429], [4.681, 8.892, 6.906], [5.628, 5.337, 7.163], [1.951, 1.752, 9.217], [3.78, 10.468, 5.096], [0.451, 8.302, 11.491], [9.506, -0.33, 14.32], [0.87, 9.94, 9.522], [5.424, 5.358, 21.476], [6.678, 1.856, 23.058], [3.16, 3.445, 18.068], [5.694, 1.796, 19.373], [8.147, 5.36, 21.663], [5.424, 1.857, 21.476], [5.386, 0.107, 23.432], [2.884, 7.304, 18.4], [5.385, 7.113, 23.432], [7.066, 1.909, 17.837], [7.326, 5.771, 13.095], [1.956, 9.15, 18.706], [0.132, 3.609, 23.424], [9.263, 7.108, 21.951], [7.702, -0.001, 16.057], [9.402, 7.048, 19.835], [0.22, 7.172, 17.618], [3.187, 0.106, 17.958], [7.947, 8.941, 14.754], [6.68, 8.855, 23.058], [1.608, 6.64, 19.686], [2.899, 1.859, 21.672], [5.427, 8.854, 21.474], [9.261, 3.608, 21.95], [0.132, 0.108, 23.425], [6.69, 7.139, 19.134], [8.148, 8.858, 21.664], [4.2, 3.513, 19.837], [4.32, 0.113, 19.8], [4.011, 7.111, 21.962], [6.853, 0.012, 19.364], [7.828, 7.107, 23.481], [2.573, 3.609, 23.484], [4.305, 7.195, 19.876], [5.385, 3.611, 23.433], [1.2, 3.933, 18.428], [7.826, 3.608, 23.476], [1.423, 8.857, 23.058], [9.468, 3.665, 19.817], [0.131, 7.108, 23.425], [4.455, 8.816, 17.746], [2.592, 0.534, 16.141], [5.577, 5.403, 19.297], [6.719, 3.647, 19.677], [0.239, 2.025, 19.368], [0.174, 5.352, 21.468], [4.427, 1.861, 17.767], [1.425, 5.356, 23.056], [6.68, 5.358, 23.057], [0.528, 5.219, 15.211], [2.055, 1.607, 18.795], [7.595, 8.293, 12.491], [9.262, 0.109, 21.952], [2.896, 8.861, 21.672], [2.572, 0.109, 23.487], [2.897, 5.36, 21.67], [0.171, 1.856, 21.47], [7.828, 0.107, 23.479], [4.012, 0.109, 21.963], [9.795, 0.223, 19.675], [7.98, 3.638, 18.094], [-0.05, 8.722, 19.031], [5.724, 8.833, 19.415], [4.013, 3.611, 21.961], [9.462, 4.954, 17.494], [0.727, 7.086, 15.614], [1.616, 3.332, 13.16], [0.173, 8.854, 21.47], [8.144, 1.858, 21.664], [1.425, 1.858, 23.056], [2.571, 7.109, 23.485], [0.062, 5.517, 19.282], [2.424, 3.342, 16.157], [8.552, 8.82, 18.228], [2.881, 2.249, 14.321], [3.934, 5.376, 18.048], [0.714, -0.005, 15.307], [2.622, 7.159, 16.409], [8.407, 0.28, 17.854], [1.436, 8.592, 14.321], [8.144, 6.917, 17.333], [0.405, 3.643, 16.321], [7.333, 0.283, 11.116], [6.74, 7.899, 15.978], [9.279, 7.567, 15.388], [6.779, 5.155, 17.629], [8.348, 1.554, 14.583], [9.63, 2.179, 17.666], [2.955, 4.525, 11.287], [-0.019, 10.04, 17.11], [4.653, 7.538, 15.668], [6.302, 4.459, 14.173], [9.886, 0.143, 11.668], [5.148, 5.576, 15.104]]}, "notes_on_the_results": {"known_limit": "Where our DFT code holds a lanthanide's 4f shell in the core, it uses pslibrary's PAW files with an added f projector. That projector was set by agreement with VASP, so a repeat in VASP isn't wholly independent. "}, "run_times": ["melt and quench of 2 cells with the learned potential PET-MAD, 64 runs (166 atoms): 2,627 to 6,850 s each on 4 vCPUs (AMD EPYC, Intel Xeon).", "r²SCAN relaxation in our DFT code, 128 runs (166 atoms): 137 to 1,995 s each on 16 vCPUs (AMD EPYC, Intel Xeon).", "HSE06 single point in our DFT code, 4 runs (166 atoms): 693 to 1,357 s each on 16 vCPUs (AMD EPYC, Intel Xeon)."]}